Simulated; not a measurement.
{"formula": "CuAlS2", "space_group": "P-4m2", "property": "point defect", "of": {"defect": "interstitial Cu"}, "method": {"name": "HSE06 supercell at one k-point, with the atoms held where r²SCAN left them after a search in PBEsol, and corrected for its size", "program": "VASP 6.6.1, with our DFT code for the band gap and the permittivities, and pydefect 0.10.1 for the correction"}, "notes": ["Charges from +3 to −1 were calculated, in a supercell of 48 atoms whose images lie 9.9 Å apart. There, at one mean-value k-point, away from Γ, VASP relaxed ten defect structures with PBEsol, and then, with r²SCAN, the best at each charge that the defect held. A relaxation stops, often at its first step in the second functional, once it is predicted to gain under 4 meV more in the first or 8 meV in the second, and that gain is counted. One that runs out of steps may have up to 50 meV left. The size correction (after Kumagai and Oba) uses a static permittivity of 7.7 to 8.2 by axis.", "VASP then ran HSE06 on four of the defect's structures and on the perfect cell, with the atoms held. Those are the states that were stable in r²SCAN or might become so, with any other spin that lay lowest in PBEsol but that neither of the two could hold, and the hybrid hasn't tested any other charge. The valence-band top is the perfect cell's highest level, moved by r²SCAN's step from its k-point to the true top, and the gap of 2.8 eV is HSE06's by our DFT code.", "Where Cu has a partly filled d or f shell, its levels are less sure, since its structures and spins come from semilocal functionals, and a hybrid too can misplace such a shell.", "Only its likeliest places were calculated, so a lower one may have been missed. Only the nearest neighbours are listed, so longer bonds may be left out.", "The remaining notes are on the crystal's structure and ground state.", "r²SCAN puts Cu's and Ag's filled d levels too high, so such a compound's gap is typically 0.6 to 1.1 eV too narrow, and can close."], "caution": "Some of these results are doubtful; see the notes after them.", "structure": {"cell": {"a": 3.709, "c": 5.326}, "sites": [["Cu", "1a", 0, 0, 0], ["Al", "1c", 0.5, 0.5, 0.5], ["S", "2g", 0, 0.5, 0.2529]], "relaxed_in": "r²SCAN", "starting_structure": "a calculated one from the Open Quantum Materials Database"}, "values": {"host_band_gap_eV": 2.76, "stable_charges": null, "transition_levels": [{"charges": "+1/-1", "above_valence_band_eV": null, "below_conduction_band_eV": null}]}, "ground_state": {"method": "r²SCAN", "program": "our DFT code", "energy_above_hull_meV_per_atom": 13, "magnetic_order": "none"}, "notes_on_the_results": {"notes": ["As the Fermi level rises through the gap, the defect's charge seems to go from +1 to −1. (+1/−1) isn't settled: at a charge of 0, the study in r²SCAN, with self-interaction taken out, traps its electron, and the hybrid binds it less than that study does, and by under 0.6 eV if at all, on a structure from that study. Whatever that state's energy, the charges +1 and −1 cross 2.39 eV above the valence-band top and 0.37 eV below the conduction-band bottom, so the donor level is at least that deep. The charge of −1 may not be stable at all, since the state at a charge of 0 may lie lower.", "Counting from the valence-band top, the study from r²SCAN's energies, in the same gap, has (+1/0) at 2.14 eV; (0/−1) unsettled at 2.41 eV. That study's energy at a charge of 0 isn't plain r²SCAN's, whose self-interaction tends to spread a carrier. The trapped electron's energy is taken from its orbital, as calculated in the same structure without that carrier. Not all of that study's levels are settled.", "At a charge of +1, it has 4 S at 2.36 Å, 4 Cu at 2.58 Å and 2 Al at 2.82 Å. At a charge of −1, it has 2 S at 2.20 Å, 2 Cu at 2.35 to 2.39 Å and 2 Al at 2.40 Å, and 2 Cu atoms have moved 1.1 Å off their sites.", "With self-interaction taken out, the study in r²SCAN traps an electron 0.61 eV from the conduction-band bottom, at a charge of 0. Methods can differ by half an eV or more on such a carrier, even on one structure.", "These further numbers aren't settled. A state at a charge of 0 isn't counted, since a carrier is bound less than in r²SCAN with its self-interaction taken out. If it is counted, then by HSE06's own states, at +1, 0 and −1, the metastable (+1/0) lies 0.20 eV below the conduction-band bottom.", "HSE06 often makes so wide a gap too narrow, by a few tenths of an eV or, in the widest, by over 2 eV, so levels may lie further from one edge or both than is given, and one just inside the true gap may be missed.", "The remaining notes are on the crystal's structure and ground state.", "The crystal lies 13 meV per atom above another structure of this formula, a measured one (COD 9009930) in space group I-42d."], "on_the_method": {"known_error": "This sort of defect wasn't checked systematically, but donors' levels deeper than 0.1 eV were 0.3 eV from measured ones on average, and anion vacancies' 0.5 eV."}}, "run_times": {"this_property": ["Our DFT code, r²SCAN single point (4 atoms, 108 k-points): 5 s on 4 vCPUs (AMD EPYC).", "Our DFT code, HSE06 single point with band energies (4 atoms, 108 k-points, bands at 1 k-point): 11 s on 16 vCPUs (AMD EPYC).", "Our DFT code, r²SCAN single point with band energies (4 atoms, 256 k-points, bands at 4 k-points): 6 s on 4 vCPUs (AMD EPYC).", "Our DFT code, r²SCAN DFPT Γ-point phonons, permittivity and Born charges with their ground state (4 atoms, 192 k-points, further k-points of its own for the field's response): 41 s on 4 vCPUs (AMD EPYC).", "pydefect, finite-size charge corrections, 15 runs: 2 s each on 4 vCPUs, summing to 30 s.", "Its runs, timed or not, include those on the perfect crystal, and the semilocal search for the defect's structures."]}}